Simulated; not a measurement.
{"formula": "Sc2Mg2Tc", "space_group": "I4/mmm", "property": "electric field gradients and quadrupole couplings", "method": {"name": "r²SCAN", "program": "dft", "known_error": "In our tests on 74 crystals, 83 quadrupole couplings of various elements lay typically 10% from the measured ones, and within 25% four times in five, though small ones can be far off."}, "notes": ["The gradients are for atoms at rest. Vzz is the tensor's principal value of largest size. A coupling is the size of eQVzz/h, for the isotope's tabulated quadrupole moment Q (Stone, IAEA, INDC(NDS)-0833, 2021)."], "caution": "Some of these results are doubtful; see the notes after them.", "structure": {"cell": {"a": 3.327, "c": 18.842}, "sites": [["Sc", "4e", 0, 0, 0.4216], ["Mg", "4e", 0, 0, 0.1969], ["Tc", "2a", 0, 0, 0]], "relaxed_in": "r²SCAN", "starting_structure": "a calculated one from the Alexandria database"}, "values": {"sites": {"Sc": {"Vzz_1e21_V_per_m2": 1.98, "asymmetry": 0.0, "Vzz_axis": "along c (towards a neighbouring Sc)", "isotope": "45Sc", "quadrupole_coupling_size_MHz": 10.6, "highest_NQR_line_MHz": 2.26}, "Mg": {"Vzz_1e21_V_per_m2": -0.32, "asymmetry": 0.0, "isotope": "25Mg", "quadrupole_coupling_size_MHz": 1.55, "highest_NQR_line_MHz": 0.465}, "Tc": {"Vzz_1e21_V_per_m2": 9.91, "asymmetry": 0.0, "isotope": "99Tc", "quadrupole_coupling_size_MHz": 30.9, "highest_NQR_line_MHz": 5.15}}}, "ground_state": {"method": "r²SCAN", "program": "dft", "energy_above_hull_meV_per_atom": 0, "magnetic_order": "none"}, "notes_on_the_results": {"notes": ["At Mg and Tc, a coarser mesh of k-points may change the gradient by up to a quarter, or by 0.04 × 10²¹ V/m² where it is small."]}, "run_times": {"this_property": ["r²SCAN single point with electric field gradients, 2 runs (5 atoms): 13 s (2,048 k-points) and 17 s (3,888 k-points) on 4 vCPUs (AMD EPYC)."]}}